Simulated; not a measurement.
{"formula": "TlCrSeO6", "space_group": "P312", "property": "altermagnetism and spin splitting", "method": {"name": "r²SCAN", "program": "dft", "known_error": "Its classing of a given order agreed with a second analysis for all 137 antiferromagnets in our tests, so it is as sure as the calculated order and structure."}, "notes": ["These values belong to the calculated collinear order, which may well not be the real one, and another order would have others.", "The values leave out spin–orbit coupling.", "The remaining notes are on the crystal's structure and ground state.", "Without a U, r²SCAN can turn an insulating oxide or halide with moments into a metal.", "r²SCAN can give a metal moments that are too large, or that the real one lacks, and can choose the wrong order."], "caution": "The crystal's structure or ground state is in some doubt; see the notes after the results.", "values": {"is_altermagnet": false, "largest_spin_moment_within_a_sphere_μB": 2.24}, "structure": {"cell": {"a": 4.987, "c": 4.723}, "sites": [["Tl", "1a", 0, 0, 0], ["Cr", "1d", "1/3", "2/3", 0.5], ["Se", "1f", "2/3", "1/3", 0.5], ["O", "6l", 0.3809, 0.019, 0.7163]], "relaxed_in": "r²SCAN", "starting_structure": "a calculated one from the Alexandria database"}, "ground_state": {"method": "r²SCAN", "program": "dft", "energy_above_hull_meV_per_atom": 83, "magnetic_order": "antiferromagnetic"}, "notes_on_the_results": {"notes": ["In the calculated order, spins are opposed in all of the Cr–Cr pairs at 4.72 Å and in 2/3 at 4.99 Å. The real crystal's pattern can be another.", "It isn't an altermagnet, since a translation takes one spin's atoms to the other's, which makes the two spins' bands the same at every k-point. None of the orders that were searched is one.", "The remaining notes are on the crystal's structure and ground state.", "A non-collinear magnetic order, of which none was calculated, is likely to be lower."]}}